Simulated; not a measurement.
{"formula": "YScNi2Al", "space_group": "Imm2", "property": "surface energy and work function", "of": {"face": "(0 0 1)", "terminations": ["half a plane of Sc, with Y at 0.75 Å beneath it as cut", "half a plane of Sc, with Ni2Al at 1.63 Å beneath it as cut"]}, "method": {"name": "r²SCAN on a slab", "program": "dft", "known_error": "In our r²SCAN tests, work functions were 0.2 eV too low on average and up to 0.7 (37 faces of 16 crystals), and five elements' mean surface energies within 21% of measurement; compounds' are untested."}, "notes": ["The slab has no spin, so any moment that Ni would take up at the face is left out.", "The surface stress is rough: in our test on one face of a metal, it went from 0.8 to 1.9 N/m with the mesh and the thickness.", "The cut leaves half of one plane on each side, and a face that ends in a whole plane can have very different values.", "The cut breaks 13.9 Sc–Ni (2.76 to 2.90 Å), 11.5 Y–Sc (3.26 to 3.42 Å), 9.2 Sc–Al (3.09 to 3.14 Å), 9.2 Y–Al (3.16 Å) and 9.2 Y–Ni (2.77 Å) bonds per nm², for the two new faces together.", "The slab's two sides differ, so its energy and stress are their means, and any pair of numbers is in the order of the terminations.", "The slab is bare and stoichiometric. A learned potential (PET-OMat) chose its cut and starting positions, from which r²SCAN relaxed it, with its middle held. A reconstruction may have been missed, and no other thickness was tried."], "values": {"mean_surface_energy_J_per_m2": 1.48, "work_function_eV": [3.04, 3.29], "mean_tensile_surface_stress_averaged_over_directions_N_per_m": 1.4, "outer_atoms_move_out_from_slab_middle_A": [{"Sc": -0.38}, {"Sc": -0.28}]}, "structure": {"cell": {"a": 4.122, "b": 5.252, "c": 8.025}, "sites": [["Y", "2a", 0, 0, 0], ["Sc", "2a", 0, 0, 0.4063], ["Ni", "4d", 0, 0.2676, 0.703], ["Al", "2b", 0, 0.5, 0.2022]], "relaxed_in": "r²SCAN", "starting_structure": "a calculated one from the Open Quantum Materials Database", "slab": {"atoms": 40, "thickness_A": 16.1, "surface_cell": {"a": 4.12, "b": 10.5, "gamma": 90.0}}}, "ground_state": {"method": "r²SCAN", "program": "dft", "energy_above_hull_meV_per_atom": 20, "magnetic_order": "none"}, "notes_on_the_results": {"notes": ["Another cut of this face gives 1.38 J/m², as the mean of its two sides."]}, "run_times": {"this_property": ["The learned potential PET-OMat, first guess at the structure, which DFT may not use (5 atoms): 9 s on 4 vCPUs (AMD EPYC).", "The learned potential PET-OMat, screening and relaxations of candidate slabs, 3 runs (at most 112 atoms): from 34 s (1 face) to 3.9 min (12 faces) on 16 vCPUs, summing to 5.1 min.", "r²SCAN relaxation in a fixed cell, 5 runs (cell with vacuum): from 47 s (20 atoms, 63 k-points, 5 steps) to 2.5 min (40 atoms, 36 k-points, 5 steps) on 16 vCPUs (Intel Xeon), summing to 6.8 min.", "r²SCAN single point, 8 runs: from 44 s (10 atoms, 1,428 k-points) to 2.8 min (40 atoms, 66 k-points, cell with vacuum) on 16 vCPUs, summing to 11 min.", "r²SCAN single point, 2 runs (5 atoms): 56 s (2,178 k-points) and 2.2 min (2,618 k-points) on 4 vCPUs (Intel Xeon).", "Together these used 6.2 vCPU-hours.", "These runs were for 5 cuts of its faces together."]}}